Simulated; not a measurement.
{"formula": "KMo(SO4)2", "space_group": "P-3", "property": "magnetic ground state among collinear orders", "method": {"name": "r²SCAN+U (U = 2.7 eV on Mo)", "program": "dft", "known_error": "On oxides and halides with a U in our tests, it told rightly whether a magnet has a net moment or is an antiferromagnet in 158 of 184, missed measured ordered moments by 0.3 μB on average, and gave an order to 10 of 11 that really have none. Its competing phases and elements may have used any of our builds. Put on one zero, their energies agreed within 0.13 meV per atom in nine of ten, but about one magnetic run in fifty ended in another state."}, "notes": ["The moments are spins alone, and a site's is that within a sphere whose radius is about 0.4 of its atom's shortest bond. That holds only a third to three quarters of a 4d or 5d ion's spin.", "The gap in r²SCAN+U may be too narrow, but a U on Mo or W can also open a gap in a crystal that is really a metal."], "caution": "Some of these results are doubtful; see the notes after them.", "structure": {"cell": {"a": 4.876, "c": 8.154}, "sites": [["K", "1a", 0, 0, 0], ["Mo", "1b", 0, 0, 0.5], ["S", "2d", "1/3", "2/3", 0.2771], ["O", "2d", "1/3", "2/3", 0.0995], ["O", "6g", 0.0603, 0.3672, 0.3395]], "relaxed_in": "r²SCAN+U (U = 2.7 eV on Mo)", "starting_structure": "a calculated one from the Alexandria database"}, "values": {"magnetic_order": "ferromagnetic", "kind_of_order_is_decided_in_this_method": false, "net_moment_μB_per_formula_unit": 3.0, "magnetisation_T": 0.21, "site_moments_μB": {"Mo": 1.8}, "list_of_orders": [{"order": "parallel spins", "energy_meV_per_magnetic_atom": 0}, {"order": "spins opposed in none of the Mo–Mo pairs at 4.88 Å and all at 8.15 Å", "energy_meV_per_magnetic_atom": 0.0}, {"order": "spins opposed in 2/3 of the Mo–Mo pairs at 4.88 Å and none at 8.15 Å", "energy_meV_per_magnetic_atom": 1.8}, {"order": "spins opposed in 2/3 of the Mo–Mo pairs at 4.88 Å and half at 8.15 Å", "energy_meV_per_magnetic_atom": 1.8}]}, "ground_state": {"method": "r²SCAN+U", "program": "dft", "energy_above_hull_meV_per_atom": 0}, "notes_on_the_results": {"notes": ["By their coarse meshes of k-points, the list's energies can be several meV off.", "The magnetic order is undecided, since the lowest states are too close to rank with confidence. One of them has opposed spins and no net moment, and the values are for another.", "This is the lowest state found from six collinear starts. The list's distances and energies, per Mo, are from rougher runs with fewer k-points, on the structure relaxed from parallel spins. With the full k-points, and relaxed only where that promised a gain, the best other state lies within 0.1 meV per Mo of it. The list leaves out further states, from +1.8 up."]}}